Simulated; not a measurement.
{"formula": "KBe2(BO3)F2", "space_group": "R-3c", "property": "orbital make-up of the electronic states", "method": {"name": "r²SCAN, with Löwdin's projections of the states", "program": "our DFT code", "known_error": "In our tests on 61 crystals, our DFT code and VASP agreed within 0.05 eV on a centre and 1 point on a share nine times in ten, but another choice of orbitals often changes a share by 10 to 60% of itself, and typically moves a centre by 0.1 eV, or by 0.3 for an early metal's d and 0.7 for a metal's p."}, "notes": ["Our DFT code projects the states on free atoms' orbitals, made orthogonal by Löwdin's method, and our own script averages over energy, so counts and shares are approximate.", "A shell's centre is the mean energy of the middle 80% of its filled states, over all its element's atoms, and its marks are the means around their 10% and 90% points. Its count includes its share of the bonds, so a formally empty shell has one too.", "What a shell has below the lowest energy that is counted, as in the 2s bands of N, O and F, is left out, so its count can be short.", "Energies are from the valence-band top, and states are counted down to −12 eV, or −17 for K 3p. A shell may have gaps between its marks, so its centre is a mean and needn't be a level. Weight in a distant band can pull a mark far out, and the centre too.", "The shares of the highest filled and the lowest empty state are means over any states that are degenerate with them. Those within 0.3 eV can differ, since a flatter band nearby can outweigh that state.", "The remaining notes are on the crystal's structure and ground state.", "The gap in r²SCAN is typically 20 to 30% too narrow, by our tests."], "caution": "Some of these results are doubtful; see the notes after them.", "structure": {"cell": {"a": 4.425, "c": 37.071}, "sites": [["K", "6b", 0, 0, 0], ["Be", "12c", 0, 0, 0.0988], ["B", "6a", 0, 0, 0.25], ["O", "18e", 0.3094, 0, 0.25], ["F", "12c", 0, 0, 0.1398]], "relaxed_in": "r²SCAN", "starting_structure": "a measured one from the Crystallography Open Database"}, "values": {"filled_shells": {"K 3p": {"electrons_per_atom": 6.0, "centre_eV": -9.97, "lower_mark_eV": -10.1, "upper_mark_eV": -9.9}, "B 2p": {"electrons_per_atom": 1.1, "centre_eV": -4.02, "lower_mark_eV": -5.7, "upper_mark_eV": -1.5}, "O 2p": {"electrons_per_atom": 5.0, "centre_eV": -2.64, "lower_mark_eV": -5.9, "upper_mark_eV": -0.3}, "F 2p": {"electrons_per_atom": 5.7, "centre_eV": -1.74, "lower_mark_eV": -3.2, "upper_mark_eV": -0.7}}, "shares_within_0.3_eV_of_the_valence_band_top_percent": {"O 2p": 77, "F 2p": 21, "the rest": 2}, "shares_within_0.3_eV_of_the_conduction_band_bottom_percent": {"O 2p": 1, "F 2p": 1, "the rest": 99}, "shares_of_the_highest_filled_state_percent": {"O 2p": 88, "F 2p": 10, "the rest": 1}, "shares_of_the_lowest_empty_state_percent": {"the rest": 100}}, "ground_state": {"method": "r²SCAN", "program": "our DFT code", "energy_above_hull_meV_per_atom": 0, "magnetic_order": "none"}, "notes_on_the_results": {"notes": ["The highest energy at which K 3p holds most of the states is −9.86 eV, and the next band begins 3.35 eV above that.", "The rest of the states lies in shells that aren't named, such as most elements' outer s, or in no orbital, as between the atoms. At the conduction-band bottom it is so large that the named shells are a poor description. Most metals' empty p shells aren't projected on, so their neighbours' counts and shares take in part of that weight."]}, "run_times": {"this_property": ["Our DFT code, r²SCAN single point with density of states (18 atoms, 7×7×7 k-mesh, 15×15×15 k-mesh for the density of states): 24 s on 16 vCPUs (AMD EPYC)."]}}